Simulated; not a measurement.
{"molecule": "CrCp(OH)", "what": "How (cyclopentadienyl)(hydroxo)chromium ionises, takes up an electron and breaks into ions, in the gas", "formula": "C5H6CrO", "ligands": {"Cp": "cyclopentadienyl", "OH": "hydroxo"}, "about": "Each species is calculated as one molecule in vacuum, in its lowest form found. Molecules are chosen to fill series, and some have never been made.", "series": ["The ions of MCp(OH), in the gas", "The ions of CrCpX, in the gas", "The ions of CrCp₂₋ₙ(OH)ₙ, in the gas", "Ions by the loss of Cp from MCp(OH), in the gas", "Ions by the loss of Cp from CrCpX, in the gas", "Ions by the loss of OH from MCp(OH), in the gas", "Ions by the loss of X from CrCpX, in the gas"], "method": {"program": "PySCF 2.15.1, with density fitting. Our own code converges most of its orbitals, by direct minimisation, moves the atoms, and does some of its sums in a faster order.", "structures": "Relaxed in ωB97X-D3(BJ) and def2-TZVP (def2-SVP on C and H past 12 atoms), with core potentials beyond Kr, and with diffuse s and p functions for an anion. Differences of its forces gave the harmonic vibrations. Hirshfeld's charges and spins rest on spherical, spin-restricted Hartree–Fock atoms in their ground configurations, with fractional fillings.", "search": "A neutral's shapes, conformers and spins were searched with the learned potential OrbMol-v2, and then with DFT. Each ion was relaxed in its likely spins, first in def2-SVP, from the neutral's structure, from forms that the potential proposed and, with up to 8 atoms, from stretched and bent ones. It's the lowest form that any start reached, even if its bonds changed. Other isomers weren't searched for, and may lie lower.", "energies": "Differences of single points on those structures, with all electrons and scalar relativity (X2C), in x2c-TZVPPall with diffuse s, p and d functions (on H, x2c-TZVPall with a diffuse s). Each electronic state is the lowest found in ωB97X-D3(BJ), and the other methods start from it. Open shells are unrestricted, and so is a singlet where that was found to lower it. The main method is ωB97M-V, whose VV10 term is added after convergence, and B2GP-PLYP is a double hybrid. Each species has the spin that is lowest in ωB97M-V, unless all three other functionals put another lower. PBE0, and r²SCAN more so, tend to spread a hole or an extra electron too widely, which makes such ions too stable. An anion counts only if it holds its electron, in ωB97M-V and at its own structure, since the energy of one that doesn't depends on the basis.", "CCSD(T)": "On BHandHLYP's determinant of the same state, in x2c-QZVPPall with diffuse s to f functions (on H, x2c-TZVPPall with diffuse s and p). The empty orbitals are cut to the natural ones with fillings over about 10⁻⁴, and MP2 adds the rest. The valence is correlated, with the outer core of groups 1 to 12 and the filled d shell of groups 13 and 14. It isn't extrapolated to a complete basis.", "shared_terms": "Every method's value includes the same spin–orbit shift, from two-component X2C with Boettger's screening, in a split-valence basis, with 30% exact and 70% non-collinear Slater exchange, whose spin part is scaled where a transition metal's spin would otherwise change. In tests that scaling itself lowered a state by up to 0.14 eV (2% of an ionisation energy), and which states had it isn't recorded. The shift can also miss much of a degenerate level's lowering, which matters most in small radicals of heavy metals. Adiabatic values and thresholds are for 0 K, with the same unscaled zero-point energies. Vertical ones have none. An affinity is positive where the anion lies below the neutral.", "neutrals_whose_search_was_refined_in_PBE0-D3(BJ)_in_dft": ["CrCp(OH)", "Cp", "CrCp", "OH"]}, "checks_against_measurements": ["On 24 measured vertical ionisation energies of transition metals' compounds (d⁰ and d¹⁰ halides and oxides, metallocenes and two carbonyls), ωB97M-V is off by a mean of 0.22 eV (2.3%), which passes the limit of 5% that was set beforehand, as do its trends. It had no case like this one, so this counts as unchecked.", "On 23 measured adiabatic ionisation energies of transition metals' compounds (small oxides, carbonyls, Cp compounds and three monofluorides), ωB97M-V is off by a mean of 0.22 eV (2.9%), which passes the limit of 5% that was set beforehand, as do its trends. It had no case like this one, so this counts as unchecked.", "On 36 measured adiabatic electron affinities of transition metals' compounds (mostly oxides and carbonyls, with only two halides), ωB97M-V is off by a mean of 0.20 eV (9.8%), which passes the limit of 12% that was set beforehand, as do its trends. It had no case like this one, so this counts as unchecked.", "On 14 measured vertical detachment energies (two thirds of them of metal halides' closed-shell anions), ωB97M-V is off by a mean of 0.13 eV (2.7%), but that is too few to judge. It gave no value for 1 more. Its mean signed error is -2.0%, and its largest is 0.22 eV. Its differences between related molecules are 17% off, and 5 of the 5 that are clearly not zero have the right sign. The other methods' mean errors are PBE0-D3(BJ) 11.1% on 14, r²SCAN-D4 15.0% on 14, B2GP-PLYP-D3(BJ) 5.4% on 14, CCSD(T) 1.2% on 14.", "On 16 measured thresholds of dissociative ionisation (of halomethanes, three hydrides and three carbonyls), ωB97M-V is off by a mean of 0.25 eV (2.1%), which passes the limit of 3% that was set beforehand, as do its trends. It had no case like this one, so this counts as unchecked.", "Vertical affinities and the other thresholds have no check of their own."], "check_of_the_search": "120 of these molecules, of up to 25 atoms, were drawn at random and calculated again from other starts, with twice the search. Of 63 main-group ones, 59 kept their ionisation energies and adiabatic affinity within 0.05 eV (about 0.5% of an ionisation energy), and in 1 a value changed by over 0.2 eV or only one search found the ion. Of 57 with a transition metal, 54 kept their ionisation energies and adiabatic affinity within 0.05 eV (about 0.5% of an ionisation energy), and in none a value changed by over 0.2 eV or only one search found the ion.", "check_in_a_second_code": "Psi4 1.11 repeated ωB97M-V's single points for 56 small molecules drawn at random, from its own first guess and with no search for the electronic state. Of 99 adiabatic ionisation energies and affinities, 88 agree within 0.02 eV (about 0.2% of an ionisation energy, or 1% of an affinity), and 9 differ by over 0.1 eV. In 8 of those Psi4's total energies are the higher, as they would be if it stopped in a higher state. The median difference is 0.3 meV. ", "doubts": ["Some of these results are doubtful; see the notes after them."], "ionisation": {"vertical_ionisation_energy": {"eV": {"ωB97M-V": 7.05, "PBE0-D3(BJ)": 6.91, "r²SCAN-D4": 6.65, "B2GP-PLYP-D3(BJ)": 6.84, "CCSD(T)": 6.93}, "agreement": "They agree on its sign, and span 0.40 eV (6% of ωB97M-V's).", "of_which_eV": {"spin–orbit": 0.0}}, "adiabatic_ionisation_energy": {"eV": {"ωB97M-V": 6.55, "PBE0-D3(BJ)": 6.44, "r²SCAN-D4": 6.23, "B2GP-PLYP-D3(BJ)": 6.39, "CCSD(T)": 6.41}, "agreement": "They agree on its sign, and span 0.32 eV (5% of ωB97M-V's).", "of_which_eV": {"zero-point": 0.07, "spin–orbit": 0.0}}, "the_ion's_relaxation_from_the_neutral's_structure_in_ωB97M-V_eV": -0.58, "the_orbital_that_is_emptied_in_ωB97M-V": {"percent_on": {"Cr 3d": 54, "C 2p": 36, "O 2p": 6}, "rms_radius_Å": 1.6, "without_that_electron_it_is_a": "quartet"}}, "attachment": {"adiabatic_electron_affinity": {"eV": {"ωB97M-V": 0.53, "PBE0-D3(BJ)": 0.6, "r²SCAN-D4": 0.66, "B2GP-PLYP-D3(BJ)": 0.58, "CCSD(T)": 0.53}, "agreement": "They agree on its sign, and span 0.13 eV (25% of ωB97M-V's).", "of_which_eV": {"zero-point": 0.06, "spin–orbit": 0.0}}, "anion's_vertical_detachment_energy": {"eV": {"ωB97M-V": 1.18, "PBE0-D3(BJ)": 1.21, "r²SCAN-D4": 1.2, "B2GP-PLYP-D3(BJ)": 1.19, "CCSD(T)": 1.23}, "agreement": "They agree on its sign, and span 0.05 eV (4% of ωB97M-V's).", "of_which_eV": {"spin–orbit": 0.0}}, "the_extra_electron's_orbital_in_the_relaxed_anion_in_ωB97M-V": {"percent_on": {"Cr 3d": 70, "C 2p": 18, "O 2p": 9}, "rms_radius_Å": 1.5, "without_that_electron_it_is_a": "quintet"}, "notes": ["At the neutral's structure, CrCp(OH)⁻ isn't bound in these calculations, so no vertical affinity is given."]}, "breaking": {"a_threshold_is": "The least energy that an electron has to bring, for two parts at rest in their lowest forms. An ion can appear later than that, since no barrier or rate of breaking is calculated, and attachment happens only at the molecule's resonances, which aren't calculated either. A negative threshold means that the step gives out energy. To break a bond into neutrals or an ion pair, an electron usually has to excite the molecule first, which can take several eV more than the energy given. Only the breaks that are listed were calculated, and another, such as one within a ligand or the loss of H2 or HX, may need less.", "breaks": [{"parts": [{"species": "Cr(OH)", "name": "hydroxochromium", "spins": {"Cr(OH)": "sextet", "Cr(OH)⁺": "quintet", "Cr(OH)⁻": "quintet"}, "in_ωB97M-V_eV": {"adiabatic ionisation energy": 7.49, "adiabatic electron affinity": 0.75}}, {"species": "Cp", "name": "cyclopentadienyl radical", "spins": {"Cp": "doublet", "Cp⁺": "triplet", "Cp⁻": "singlet"}, "in_ωB97M-V_eV": {"adiabatic ionisation energy": 8.32, "adiabatic electron affinity": 1.78}}], "thresholds": [{"bond dissociation energy at 0 K": "CrCp(OH) → Cr(OH) + Cp", "eV": {"ωB97M-V": 3.3, "PBE0-D3(BJ)": 3.18, "r²SCAN-D4": 3.11, "B2GP-PLYP-D3(BJ)": 3.39, "CCSD(T)": 3.57}, "agreement": "They agree on its sign, and span 0.46 eV (14% of ωB97M-V's).", "of_which_eV": {"zero-point": -0.16, "spin–orbit": 0.0}}, {"dissociative ionisation": "e⁻ + CrCp(OH) → Cr(OH)⁺ + Cp + 2 e⁻", "eV": {"ωB97M-V": 10.79, "PBE0-D3(BJ)": 10.84, "r²SCAN-D4": 10.95, "B2GP-PLYP-D3(BJ)": 10.86, "CCSD(T)": 11.12}, "agreement": "They agree on its sign, and span 0.33 eV (3% of ωB97M-V's).", "of_which_eV": {"zero-point": -0.15, "spin–orbit": 0.0}, "dissociation_energy_of_CrCp(OH)⁺_into_these_in_ωB97M-V_eV": 4.24}, {"dissociative ionisation": "e⁻ + CrCp(OH) → Cr(OH) + Cp⁺ + 2 e⁻", "eV": {"ωB97M-V": 11.61, "PBE0-D3(BJ)": 11.42, "r²SCAN-D4": 11.3, "B2GP-PLYP-D3(BJ)": 11.57, "CCSD(T)": 11.96}, "agreement": "They agree on its sign, and span 0.66 eV (6% of ωB97M-V's).", "of_which_eV": {"zero-point": -0.08, "spin–orbit": 0.0}, "dissociation_energy_of_CrCp(OH)⁺_into_these_in_ωB97M-V_eV": 5.06}, {"dissociative attachment": "e⁻ + CrCp(OH) → Cr(OH)⁻ + Cp", "eV": {"ωB97M-V": 2.54, "PBE0-D3(BJ)": 2.61, "r²SCAN-D4": 2.58, "B2GP-PLYP-D3(BJ)": 2.69, "CCSD(T)": 2.77}, "agreement": "They agree on its sign, and span 0.23 eV (9% of ωB97M-V's).", "of_which_eV": {"zero-point": -0.17, "spin–orbit": 0.0}, "dissociation_energy_of_CrCp(OH)⁻_into_these_in_ωB97M-V_eV": 3.07}, {"dissociative attachment": "e⁻ + CrCp(OH) → Cr(OH) + Cp⁻", "eV": {"ωB97M-V": 1.51, "PBE0-D3(BJ)": 1.44, "r²SCAN-D4": 1.42, "B2GP-PLYP-D3(BJ)": 1.55, "CCSD(T)": 1.76}, "agreement": "They agree on its sign, and span 0.34 eV (23% of ωB97M-V's).", "of_which_eV": {"zero-point": -0.16, "spin–orbit": 0.0}, "dissociation_energy_of_CrCp(OH)⁻_into_these_in_ωB97M-V_eV": 2.05}, {"ion pair": "e⁻ + CrCp(OH) → Cr(OH)⁺ + Cp⁻ + e⁻", "eV": {"ωB97M-V": 9.01, "PBE0-D3(BJ)": 9.11, "r²SCAN-D4": 9.26, "B2GP-PLYP-D3(BJ)": 9.02, "CCSD(T)": 9.31}, "agreement": "They agree on its sign, and span 0.30 eV (3% of ωB97M-V's).", "of_which_eV": {"zero-point": -0.15, "spin–orbit": 0.0}}]}, {"parts": [{"species": "CrCp", "name": "(cyclopentadienyl)chromium", "spins": {"CrCp": "sextet", "CrCp⁺": "quintet", "CrCp⁻": "septet"}, "in_ωB97M-V_eV": {"adiabatic ionisation energy": 6.26, "adiabatic electron affinity": 0.79}}, {"species": "OH", "name": "hydroxyl radical", "spins": {"OH": "doublet", "OH⁺": "triplet", "OH⁻": "singlet"}, "in_ωB97M-V_eV": {"adiabatic ionisation energy": 12.98, "adiabatic electron affinity": 1.7}}], "thresholds": [{"bond dissociation energy at 0 K": "CrCp(OH) → CrCp + OH", "eV": {"ωB97M-V": 4.44, "PBE0-D3(BJ)": 4.38, "r²SCAN-D4": 4.5, "B2GP-PLYP-D3(BJ)": 4.41, "CCSD(T)": 4.7}, "agreement": "They agree on its sign, and span 0.32 eV (7% of ωB97M-V's).", "of_which_eV": {"zero-point": -0.13, "spin–orbit": -0.01}}, {"dissociative ionisation": "e⁻ + CrCp(OH) → CrCp⁺ + OH + 2 e⁻", "eV": {"ωB97M-V": 10.7, "PBE0-D3(BJ)": 10.62, "r²SCAN-D4": 10.78, "B2GP-PLYP-D3(BJ)": 10.73, "CCSD(T)": 10.93}, "agreement": "They agree on its sign, and span 0.31 eV (3% of ωB97M-V's).", "of_which_eV": {"zero-point": -0.13, "spin–orbit": 0.0}, "dissociation_energy_of_CrCp(OH)⁺_into_these_in_ωB97M-V_eV": 4.15}, {"dissociative ionisation": "e⁻ + CrCp(OH) → CrCp + OH⁺ + 2 e⁻", "eV": {"ωB97M-V": 17.41, "PBE0-D3(BJ)": 17.33, "r²SCAN-D4": 17.49, "B2GP-PLYP-D3(BJ)": 17.34, "CCSD(T)": 17.63}, "agreement": "They agree on its sign, and span 0.30 eV (2% of ωB97M-V's).", "of_which_eV": {"zero-point": -0.17, "spin–orbit": -0.01}, "dissociation_energy_of_CrCp(OH)⁺_into_these_in_ωB97M-V_eV": 10.87}, {"dissociative attachment": "e⁻ + CrCp(OH) → CrCp⁻ + OH", "eV": {"ωB97M-V": 3.64, "PBE0-D3(BJ)": 3.44, "r²SCAN-D4": 3.39, "B2GP-PLYP-D3(BJ)": 3.55, "CCSD(T)": 3.74}, "agreement": "They agree on its sign, and span 0.35 eV (10% of ωB97M-V's).", "of_which_eV": {"zero-point": -0.16, "spin–orbit": 0.0}, "dissociation_energy_of_CrCp(OH)⁻_into_these_in_ωB97M-V_eV": 4.18}, {"dissociative attachment": "e⁻ + CrCp(OH) → CrCp + OH⁻", "eV": {"ωB97M-V": 2.73, "PBE0-D3(BJ)": 2.8, "r²SCAN-D4": 2.88, "B2GP-PLYP-D3(BJ)": 2.68, "CCSD(T)": 2.92}, "agreement": "They agree on its sign, and span 0.24 eV (9% of ωB97M-V's).", "of_which_eV": {"zero-point": -0.13, "spin–orbit": -0.01}, "dissociation_energy_of_CrCp(OH)⁻_into_these_in_ωB97M-V_eV": 3.27}, {"ion pair": "e⁻ + CrCp(OH) → CrCp⁺ + OH⁻ + e⁻", "eV": {"ωB97M-V": 9.0, "PBE0-D3(BJ)": 9.05, "r²SCAN-D4": 9.16, "B2GP-PLYP-D3(BJ)": 8.99, "CCSD(T)": 9.15}, "agreement": "They agree on its sign, and span 0.17 eV (2% of ωB97M-V's).", "of_which_eV": {"zero-point": -0.12, "spin–orbit": 0.0}}]}], "notes": ["In ωB97M-V the lowest dissociative ionisation here is e⁻ + CrCp(OH) → CrCp⁺ + OH + 2 e⁻, at 10.70 eV. It's the lowest in the other methods too.", "In ωB97M-V the lowest dissociative attachment here is e⁻ + CrCp(OH) → Cr(OH) + Cp⁻, at 1.51 eV. It's the lowest in the other methods too."]}, "structures": [{"species": "CrCp(OH)", "spin": "quintet", "⟨S²⟩_in_ωB97M-V": 6.03, "spins_relaxed": ["triplet", "quintet"], "in_ωB97X-D3(BJ)": {"parts": [{"part": "Cr", "count": 1, "Hirshfeld_charge_e": 0.48, "Hirshfeld_spin": 3.75}, {"part": "Cp", "count": 1, "distances_Å": {"Cr–C": [2.286, 2.287, 2.324, 2.326, 2.328]}, "Hirshfeld_charge_e": -0.16, "Hirshfeld_spin": 0.18}, {"part": "OH", "count": 1, "distances_Å": {"Cr–O": 1.835}, "Hirshfeld_charge_e": -0.32, "Hirshfeld_spin": 0.06}], "angles_degrees": {"Cp–Cr–O": [173]}, "zero_point_energy_eV": 2.618, "atoms_Å": "Cr 0.000 0.000 0.000; C 2.250 0.218 -0.549; C 1.690 -0.735 -1.423; C 1.216 -1.830 -0.631; C 1.544 -1.577 0.727; C 2.128 -0.285 0.787; H 2.680 1.179 -0.831; H 1.604 -0.647 -2.506; H 0.734 -2.730 -1.016; H 1.333 -2.229 1.574; H 2.475 0.220 1.689; O -1.595 0.907 0.038; H -2.338 0.826 0.641"}}, {"species": "CrCp(OH)⁺", "spin": "quartet", "⟨S²⟩_in_ωB97M-V": 3.83, "spins_relaxed": ["doublet", "quartet", "sextet"], "starts_relaxed": {"by the learned potential": 30, "by DFT": 4}, "in_ωB97X-D3(BJ)": {"parts": [{"part": "Cr", "count": 1, "Hirshfeld_charge_e": 0.76, "Hirshfeld_spin": 3.02}, {"part": "Cp", "count": 1, "distances_Å": {"Cr–C": [2.173, 2.173, 2.197, 2.199, 2.219]}, "Hirshfeld_charge_e": 0.36, "Hirshfeld_spin": -0.03}, {"part": "OH", "count": 1, "distances_Å": {"Cr–O": 1.719}, "Hirshfeld_charge_e": -0.12, "Hirshfeld_spin": 0.01}], "angles_degrees": {"Cp–Cr–O": [162]}, "zero_point_energy_eV": 2.691, "atoms_Å": "Cr 0.000 0.000 0.000; C -2.026 0.905 0.019; C -1.977 -0.177 0.940; C -1.676 -1.366 0.212; C -1.533 -1.013 -1.161; C -1.747 0.392 -1.276; H -2.203 1.952 0.270; H -2.116 -0.107 2.021; H -1.549 -2.364 0.636; H -1.276 -1.693 -1.976; H -1.676 0.976 -2.197; O 1.690 -0.283 0.127; H 2.523 -0.771 0.114"}}, {"species": "CrCp(OH)⁻", "spin": "sextet", "⟨S²⟩_in_ωB97M-V": 8.76, "spins_relaxed": ["doublet", "quartet", "sextet"], "starts_relaxed": {"by the learned potential": 30, "by DFT": 5}, "in_ωB97X-D3(BJ)": {"parts": [{"part": "Cr", "count": 1, "Hirshfeld_charge_e": 0.09, "Hirshfeld_spin": 4.62}, {"part": "Cp", "count": 1, "distances_Å": {"Cr–C": [2.416, 2.422, 2.626, 2.635, 2.74]}, "Hirshfeld_charge_e": -0.62, "Hirshfeld_spin": 0.27}, {"part": "OH", "count": 1, "distances_Å": {"Cr–O": 1.947}, "Hirshfeld_charge_e": -0.48, "Hirshfeld_spin": 0.1}], "angles_degrees": {"Cp–Cr–O": [141]}, "zero_point_energy_eV": 2.553, "atoms_Å": "Cr 0.000 0.000 0.000; C 2.703 0.210 -0.391; C 2.174 -0.795 -1.240; C 1.569 -1.788 -0.418; C 1.742 -1.394 0.943; C 2.451 -0.160 0.955; H 3.196 1.129 -0.719; H 2.197 -0.794 -2.332; H 1.101 -2.713 -0.763; H 1.424 -1.963 1.820; H 2.724 0.415 1.843; O -1.027 1.626 -0.305; H -1.977 1.550 -0.181"}}], "notes_on_the_results": {"doubts": ["ωB97M-V is 0.35 eV from CCSD(T) for e⁻ + CrCp(OH) → Cr(OH) + Cp⁺ + 2 e⁻, so the main value is unsure."]}, "run_times": ["ωB97X-D3(BJ) relaxations of a neutral species, with its vibrations, and its single points in four functionals and with spin–orbit coupling, and its ions at that structure, its Hartree–Fock orbitals and its dipole in small fields, in PySCF, 2 runs (11 to 13 atoms): 972 to 1,086 s each on 8 vCPUs (AMD EPYC).", "CCSD(T) in a quadruple-zeta basis, in PySCF, 11 runs (11 to 13 atoms): 933 to 7,669 s each on 16 vCPUs (AMD EPYC, Intel Xeon).", "search over the ions' shapes, conformers and spins, with the learned potential OrbMol-v2, 4 runs (3 to 13 atoms): 15 to 67 s each on 4 vCPUs (AMD EPYC, Intel Xeon).", "ωB97X-D3(BJ) relaxations of a cation, with its vibrations, and its single points in four functionals and with spin–orbit coupling, in PySCF, 2 runs (11 to 13 atoms): 617 to 736 s each on 8 vCPUs (AMD EPYC).", "ωB97X-D3(BJ) relaxations of an anion, with its vibrations, and its single points in four functionals and with spin–orbit coupling, in PySCF, 2 runs (11 to 13 atoms): 1,288 to 1,332 s each on 8 vCPUs (AMD EPYC, Intel Xeon).", "search over shapes, conformers and spins, with the learned potential OrbMol-v2 (3 atoms): 17 s on 4 vCPUs (AMD EPYC).", "ωB97X-D3(BJ) relaxations of a neutral species, with its vibrations, and its single points in four functionals and with spin–orbit coupling, and its ions at that structure, its Hartree–Fock orbitals and its dipole in small fields, in PySCF, 3 runs (2 to 10 atoms): 21 to 519 s each on 4 vCPUs (AMD EPYC).", "CCSD(T) in a quadruple-zeta basis, in PySCF, 6 runs (3 to 10 atoms): 44 to 487 s each on 8 vCPUs (AMD EPYC, Intel Xeon).", "ωB97X-D3(BJ) relaxations of a cation, with its vibrations, and its single points in four functionals and with spin–orbit coupling, in PySCF, 3 runs (2 to 10 atoms): 16 to 537 s each on 4 vCPUs (AMD EPYC).", "ωB97X-D3(BJ) relaxations of an anion, with its vibrations, and its single points in four functionals and with spin–orbit coupling, in PySCF, 3 runs (2 to 10 atoms): 16 to 441 s each on 4 vCPUs (AMD EPYC).", "CCSD(T) in a quadruple-zeta basis, in PySCF, 3 runs (2 atoms): 8 s each on 4 vCPUs (AMD EPYC)."]}